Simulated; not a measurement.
{"formula": "C12H30N8O6Pt", "space_group": "P-1", "property": "orbital make-up of the electronic states", "method": {"name": "r²SCAN+rVV10, with Löwdin's projections of the states", "program": "our DFT code", "known_error": "In our tests on 61 crystals, our DFT code and VASP agreed within 0.05 eV on a centre and 1 point on a share nine times in ten, but another choice of orbitals often changes a share by 10 to 60% of itself, and typically moves a centre by 0.1 eV, or by 0.3 for an early metal's d and 0.7 for a metal's p."}, "notes": ["Our DFT code projects the states on free atoms' orbitals, made orthogonal by Löwdin's method, and our own script averages over energy, so counts and shares are approximate.", "A shell's centre is the mean energy of the middle 80% of its filled states, over all its element's atoms, and its marks are the means around their 10% and 90% points. Its count includes its share of the bonds, so a formally empty shell has one too.", "What a shell has below the lowest energy that is counted, as in the 2s bands of N, O and F, is left out, so its count can be short.", "Energies are from the valence-band top, and states are counted down to −12 eV. A shell may have gaps between its marks, so its centre is a mean and needn't be a level. Weight in a distant band can pull a mark far out, and the centre too.", "The shares of the highest filled and the lowest empty state are means over any states that are degenerate with them. Those within 0.3 eV can differ, since a flatter band nearby can outweigh that state.", "The rest of the states lies in shells that aren't named, such as most elements' outer s, or in no orbital, as between the atoms. Most metals' empty p shells aren't projected on, so their neighbours' counts and shares take in part of that weight.", "These states are calculated without spin–orbit coupling, which would split Pt 5d.", "The remaining notes are on the crystal's structure and ground state.", "In a crystal of molecules, the gap in r²SCAN+rVV10 was typically 35 to 45% narrower than by G₀W₀ in our tests."], "values": {"filled_shells": {"Pt 5d": {"electrons_per_atom": 8.5, "centre_eV": -1.72, "lower_mark_eV": -6.1, "upper_mark_eV": -0.4}, "C 2p": {"electrons_per_atom": 2.5, "centre_eV": -6.32, "lower_mark_eV": -9.3, "upper_mark_eV": -3.0}, "O 2p": {"electrons_per_atom": 4.9, "centre_eV": -4.63, "lower_mark_eV": -8.7, "upper_mark_eV": -2.3}, "N 2p": {"electrons_per_atom": 3.6, "centre_eV": -5.5, "lower_mark_eV": -9.5, "upper_mark_eV": -1.7}, "H 1s": {"electrons_per_atom": 0.5, "centre_eV": -6.78, "lower_mark_eV": -9.1, "upper_mark_eV": -4.0}}, "shares_within_0.3_eV_of_the_valence_band_top_percent": {"N 2p": 41, "Pt 5d": 40, "C 2p": 15, "H 1s": 2, "O 2p": 1, "the rest": 1}, "shares_within_0.3_eV_of_the_conduction_band_bottom_percent": {"C 2p": 63, "N 2p": 26, "H 1s": 3, "O 2p": 1, "Pt 5d": 1, "the rest": 7}, "shares_of_the_highest_filled_state_percent": {"N 2p": 44, "Pt 5d": 38, "C 2p": 15, "H 1s": 2, "O 2p": 1, "the rest": 1}, "shares_of_the_lowest_empty_state_percent": {"C 2p": 63, "N 2p": 25, "H 1s": 4, "the rest": 8}}, "structure": {"cell": {"a": 6.9, "b": 7.515, "c": 9.04, "alpha": 86.6, "beta": 86.17, "gamma": 86.08}, "sites": [["Pt", "1a", 0, 0, 0], ["C", "2i", 0.1447, 0.1231, 0.2814], ["C", "2i", 0.1619, 0.4311, 0.2998], ["C", "2i", 0.2165, 0.0913, 0.4269], ["C", "2i", 0.2567, 0.2326, 0.5025], ["C", "2i", 0.2631, 0.5573, 0.5247], ["C", "2i", 0.3444, 0.847, 0.808], ["O", "2i", 0.1372, 0.5907, 0.2493], ["O", "2i", 0.1871, 0.4247, 0.925], ["O", "2i", 0.4936, 0.7439, 0.1997], ["N", "2i", 0.0952, 0.9917, 0.205], ["N", "2i", 0.125, 0.2936, 0.2219], ["N", "2i", 0.2286, 0.8178, 0.9496], ["N", "2i", 0.2293, 0.4031, 0.4418], ["H", "2i", 0.0724, 0.4101, 0.8698], ["H", "2i", 0.1163, 0.8689, 0.2569], ["H", "2i", 0.1344, 0.6497, 0.5265], ["H", "2i", 0.1579, 0.3673, 0.0247], ["H", "2i", 0.1803, 0.6915, 0.952], ["H", "2i", 0.2388, 0.9567, 0.4745], ["H", "2i", 0.2489, 0.8508, 0.7167], ["H", "2i", 0.2941, 0.5112, 0.6375], ["H", "2i", 0.3215, 0.8161, 0.0335], ["H", "2i", 0.3128, 0.2202, 0.6122], ["H", "2i", 0.3845, 0.6287, 0.4727], ["H", "2i", 0.4136, 0.973, 0.8068], ["H", "2i", 0.3956, 0.3245, 0.8495], ["H", "2i", 0.3853, 0.6674, 0.2166], ["H", "2i", 0.4564, 0.7378, 0.7948]], "relaxed_in": "r²SCAN+rVV10", "starting_structure": "a measured one from the Crystallography Open Database"}, "ground_state": {"method": "r²SCAN+rVV10", "program": "our DFT code", "energy_above_hull_meV_per_atom": 111, "magnetic_order": "none"}, "notes_on_the_results": {"notes": ["The remaining notes are on the crystal's structure and ground state.", "Its volume ends 5% smaller than in the measured structure from which it began. The calculation leaves out thermal and zero-point expansion."]}, "run_times": {"this_property": ["Our DFT code, r²SCAN+rVV10 single point with density of states (57 atoms, 48 k-points, 384-point k-mesh for the density of states): 88 s on 16 vCPUs (AMD EPYC)."]}}